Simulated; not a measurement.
{"formula": "BiCuOSe", "space_group": "P4/nmm", "property": "the elastic constants, and the bulk, shear and Young's moduli, in a hybrid", "method": {"name": "small strains in a hybrid, starting from the crystal as relaxed in r²SCANh", "program": "dft", "run_in": "r²SCANh", "as_run": ["The DFT code strained the relaxed crystal in r²SCANh. Its stresses are corrected for a coarse k-mesh by runs of r²SCAN."], "in_general": "The crystal is strained slightly along each independent direction, in the hybrid that relaxed it and its own magnetic order. Each cell's atoms are relaxed on a coarse k-mesh, and r²SCAN's change of stress on a fine one corrects for that, except in a magnetic or correlated insulator, or where a strain nearly closes r²SCAN's gap. The moduli are Hill's means at 0 K. The DFT code relaxes the crystal and each strained cell's atoms, and gives the stresses. Our own scripts combine them and fit the constants."}, "notes": ["The DFT code strained the relaxed crystal in r²SCANh. Its stresses are corrected for a coarse k-mesh by runs of r²SCAN."], "values": {"bulk_modulus_in_GPa": 90, "shear_modulus_in_GPa": 36, "Young's_modulus_in_GPa": 95}, "structure": {"origin_choice": 2, "cell": {"a": 3.909, "c": 9.008}, "sites": [["Bi", "2c", 0.25, 0.25, 0.3616], ["Cu", "2a", 0.75, 0.25, 0], ["O", "2b", 0.75, 0.25, 0.5], ["Se", "2c", 0.25, 0.25, 0.8262]], "relaxed_in": "r²SCANh", "starting_structure": "a calculated one from the Materials Project"}, "notes_on_the_results": {"notes": ["Elastic constants in GPa (atoms relaxed under strains of about 1%, x along a and y in the plane of a and b): C₁₁ = 162, C₁₂ = 68.0, C₁₃ = 62.7, C₃₃ = 111, C₄₄ = 28.2, C₆₆ = 47.2.", "A polycrystal, by Hill's mean: bulk modulus 89.6 GPa, shear modulus 35.7 GPa, Young's modulus 94.6 GPa, Poisson's ratio 0.32.", "Held at the hybrid's lattice and not its own, and with its atoms relaxed, r²SCAN gives a bulk modulus of 89.2 GPa and a shear modulus of 34.7 GPa."]}, "run_times": {"this_calculation": ["r²SCAN relaxation in a fixed cell for the elastic constants (8 atoms, 384 k-points, 4 steps): 29 s on 4 vCPUs (AMD EPYC).", "r²SCAN relaxation in a fixed cell for the elastic constants, 4 runs (8 atoms, 384 k-points): from 10 s (4 steps) to 26 s (6 steps) on 16 vCPUs, summing to 68 s.", "r²SCANh relaxation in a fixed cell for the elastic constants, 4 runs (8 atoms, 64 k-points): from 15 s (3 steps) to 37 s (4 steps) on 16 vCPUs, summing to 99 s.", "r²SCAN single point for the elastic constants, 8 runs (8 atoms): from 8 s (64 k-points) to 20 s (384 k-points) on 4 vCPUs (AMD EPYC), summing to 1.8 min.", "Together these used 54 vCPU-minutes."]}}